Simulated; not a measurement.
{"reaction": "AlH2(NCO) → AlH2 + NCO", "what": "Loss of NCO from dihydrido(isocyanato)aluminium as a radical, in the gas", "ligands": {"NCO": "isocyanato"}, "about": "Each species is calculated as one uncharged molecule in vacuum, in its lowest form found, whatever its form in a real solid, liquid or vapour. Molecules are chosen to fill series, and some have never been made.", "series": ["Loss of NCO from MH2(NCO) as a radical, in the gas", "Loss of X from AlH2X as a radical, in the gas", "Loss of NCO from Al(NCO)Z2 as a radical, in the gas"], "method": {"program": "The DFT code, in Gaussian basis sets, with all electrons and scalar relativity (X2C).", "structures": "Shapes, conformers and spins were searched with the learned potential OrbMol-v2. The lowest few of each spin were then relaxed in PBE0-D3(BJ), which also gave the harmonic vibrations. That used x2c-TZVPPall on C and H, and the energies' basis on other atoms.", "energies": "Single points on those structures, each with a search for lower electronic states, in x2c-TZVPPall (quadruple zeta from K on) with added diffuse functions, and with no counterpoise correction. Open shells are unrestricted, and so is a singlet where that lowers it. Each species has the spin that is lowest in ωB97M-V, which is the main method. ωB97M(2) is a double hybrid.", "CCSD(T)": "On restricted Hartree–Fock orbitals, in x2c-TZVPPall, plus MP2's change on going to x2c-QZVPPall with added diffuse functions. Hf to Hg instead have cc-pwCVTZ-PP and cc-pwCVQZ-PP, with core potentials. The valence is correlated, with any shells just under it, and the rest is frozen. It isn't extrapolated to a complete basis.", "thermal_terms": "An ideal gas at 1 bar, of rigid rotors with PBE0-D3(BJ)'s unscaled harmonic vibrations. The entropy of modes under about 100 cm⁻¹ is damped by Grimme's formula. Only one conformer counts, so entropies and free energies of floppy molecules are rough. All the methods share these terms, and the spin–orbit shift.", "charges_and_bond_orders": "Intrinsic charges and spin populations come from the DFT code's own form of intrinsic atomic orbitals, and bond orders are Wiberg–Mayer indices in similar orbitals.", "spin_orbit_coupling": "Only degenerate radicals' first-order lowering is counted, from their PBE0 orbitals, or for a free atom from the DFT code's built-in PBE atom."}, "check_against_measurements": "This reaction counts as unchecked, as the check had too few cases like it. On 36 measured main-group bond enthalpies (nearly all to H, halogens or alkyls, and none of them to Ga or In), ωB97M-V is off by a mean of 10 kJ/mol (3.1%), and passes the marks that were set beforehand.", "check_of_the_search": "Of 139 random reactions that were searched again, with 2.5 times the effort and other random starts, 0 of 263 species and 2 of 32 saddles came out over 4 kJ/mol lower. The largest fall in a barrier was 41 kJ/mol (13%). The reaction enthalpies moved by a mean of 0.1 kJ/mol (0.04%). That leaves out 1 whose repeat hadn't ended.", "products_less_reactants": {"enthalpy_at_298_K_kJ_per_mol": {"ωB97M-V": 524.5, "PBE0-D3(BJ)": 505.7, "r²SCAN-D4": 501.9, "ωB97M(2)": 524.3, "CCSD(T)": 518.1}, "agreement": "The 5 values agree on its sign. They span 23 kJ/mol, or 4% of ωB97M-V's.", "its_parts_kJ_per_mol": {"ωB97M-V electronic energy": 538.3, "spin–orbit shift": -0.5, "PBE0-D3(BJ) zero-point energy": -17.1, "heating to 298 K": 3.8}, "PBE0-D3(BJ)_entropy_at_298_K_J_per_mol_K": 152, "ωB97M-V_Gibbs_energy_at_1_bar_kJ_per_mol": {"298 K": 479, "500 K": 447, "700 K": 415}, "D3(BJ)_dispersion's_part_of_PBE0's_value_kJ_per_mol": 3.6}, "the_broken_bond_in_PBE0-D3(BJ)": {"ligand": "NCO", "distances_Å": {"Al–N": 1.769}, "bond_order": 0.77, "relaxed_force_constant_N_per_m": 369, "ligand's_intrinsic_charge_e": -0.5, "ligand's_Bader_charge_e": -0.86, "electronic_energy_to_part_the_unrelaxed_fragments_kJ_per_mol": 523, "their_relaxation_afterwards_kJ_per_mol": {"the rest": -3, "the ligand": -3}}, "ceilings_on_the_rate": {"method": "A rough ceiling, as no path was searched: the equilibrium constant, times the rate at which the two products would rejoin if every collision of hard spheres 5 Å across did so, and at most kT/h. A barrier to rejoining, a change of spin or the need to line up makes the real rate lower, perhaps by powers of ten. It's the forward rate alone, in the high-pressure limit, so a small molecule at a reactor's pressure can be far slower, and a surface far faster. The rates aren't checked against measurements, and an error of 10 kJ/mol changes one 8-fold at 300 °C. The methods share their entropies, whose error can be tenfold too, and isn't in the spread.", "200 °C": {"log10_of_the_rate_per_s": {"ωB97M-V": -39.9, "PBE0-D3(BJ)": -37.8, "r²SCAN-D4": -37.4, "ωB97M(2)": -39.8, "CCSD(T)": -39.2}, "spread_across_methods_in_powers_of_ten": 2.5, "in_ωB97M-V": {"set_by": "the products' parting", "ΔH_kJ_per_mol": 524, "log10_of_the_prefactor_of_exp(−ΔH/RT)_per_s": 18.0}}, "300 °C": {"log10_of_the_rate_per_s": {"ωB97M-V": -29.7, "PBE0-D3(BJ)": -28.0, "r²SCAN-D4": -27.7, "ωB97M(2)": -29.7, "CCSD(T)": -29.2}, "spread_across_methods_in_powers_of_ten": 2.1, "in_ωB97M-V": {"set_by": "the products' parting", "ΔH_kJ_per_mol": 524, "log10_of_the_prefactor_of_exp(−ΔH/RT)_per_s": 18.0}}, "400 °C": {"log10_of_the_rate_per_s": {"ωB97M-V": -22.6, "PBE0-D3(BJ)": -21.2, "r²SCAN-D4": -20.9, "ωB97M(2)": -22.6, "CCSD(T)": -22.1}, "spread_across_methods_in_powers_of_ten": 1.8, "in_ωB97M-V": {"set_by": "the products' parting", "ΔH_kJ_per_mol": 523, "log10_of_the_prefactor_of_exp(−ΔH/RT)_per_s": 17.9}}}, "species": [{"species": "AlH2(NCO)", "name": "dihydrido(isocyanato)aluminium", "formula": "CH2AlNO", "spin": "singlet", "starts_relaxed": {"by the learned potential": 24, "by DFT, until clearly higher": 3}, "in_PBE0-D3(BJ)": {"bonds_to_the_centre": [{"ligand": "H", "count": 2, "distances_Å": {"Al–H": 1.574}, "bond_order": 0.91, "relaxed_force_constant_N_per_m": 220, "ligand's_intrinsic_charge_e": -0.23}, {"ligand": "NCO", "count": 1, "distances_Å": {"Al–N": 1.769}, "bond_order": 0.77, "relaxed_force_constant_N_per_m": 369, "ligand's_intrinsic_charge_e": -0.5}], "angles_degrees": {"H–Al–H": [125], "H–Al–N": [117]}, "centre's_charge_e": {"intrinsic": 0.96, "Bader": 2.31}, "dipole_moment_D": 2.14, "highest_filled_level_eV": -8.36, "orbital_gap_eV": 6.6, "zero_point_energy_kJ_per_mol": 70.4, "entropy_at_298_K_J_per_mol_K": 294, "strongest_harmonic_infrared_bands_[cm⁻¹,km/mol]": [[613, 237], [778, 321], [1959, 119], [1970, 218], [2393, 1564]], "atoms_Å": "Al 0.000 0.000 0.000; H -0.670 0.785 -1.188; H 1.508 -0.447 0.051; O -2.383 -0.962 3.233; C -1.710 -0.690 2.320; N -1.021 -0.412 1.385"}}, {"species": "AlH2", "name": "aluminium dihydride", "formula": "H2Al", "spin": "doublet", "⟨S²⟩_in_ωB97M-V": 0.751, "starts_relaxed": {"by the learned potential": 8, "by DFT, until clearly higher": 3}, "in_PBE0-D3(BJ)": {"bonds_to_the_centre": [{"ligand": "H", "count": 2, "distances_Å": {"Al–H": 1.601}, "bond_order": 0.94, "relaxed_force_constant_N_per_m": 193, "ligand's_intrinsic_charge_e": -0.22}], "angles_degrees": {"H–Al–H": [118]}, "centre's_charge_e": {"intrinsic": 0.43, "Bader": 1.45}, "centre's_intrinsic_spin_population": 0.88, "dipole_moment_D": 0.42, "highest_filled_level_eV": -5.61, "orbital_gap_eV": 3.4, "zero_point_energy_kJ_per_mol": 26.5, "entropy_at_298_K_J_per_mol_K": 214, "strongest_harmonic_infrared_bands_[cm⁻¹,km/mol]": [[760, 200], [1815, 93], [1857, 324]], "atoms_Å": "Al 0.000 0.000 0.000; H -0.313 0.909 1.281; H 1.532 -0.259 -0.386"}}, {"species": "NCO", "name": "the neutral radical of the isocyanato ligand", "formula": "CNO", "smiles": "[N]=C=O", "spin": "doublet", "⟨S²⟩_in_ωB97M-V": 0.764}], "run_times": ["search over shapes, conformers and spins, with the learned potential OrbMol-v2, 3 runs (3 to 6 atoms): 10 to 37 s each on 4 vCPUs (AMD EPYC).", "PBE0-D3(BJ) relaxations and vibrations, in the DFT code, 3 runs (3 to 6 atoms): 16 to 96 s each on 4 vCPUs (AMD EPYC, Intel Xeon).", "single points in four functionals, with PBE0's charges and bond orders, in the DFT code, 3 runs (3 to 6 atoms): 10 to 41 s each on 4 vCPUs (AMD EPYC).", "CCSD(T) in a triple-zeta basis, and MP2 in a quadruple-zeta one, in the DFT code (6 atoms): 14 s on 8 vCPUs (AMD EPYC).", "CCSD(T) in a triple-zeta basis, and MP2 in a quadruple-zeta one, in the DFT code, 2 runs (3 atoms): 10 to 20 s each on 4 vCPUs (AMD EPYC).", "PBE0-D3(BJ) single points of the two unrelaxed fragments, in the DFT code (3 atoms): 7 s on 4 vCPUs (AMD EPYC)."]}